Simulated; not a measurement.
{"formula": "OsCl4F2", "space_group": "P-1", "property": "magnetic ground state among collinear orders", "method": {"name": "r²SCAN+rVV10", "program": "dft", "known_error": "On oxides and halides that come out as metals without a U in our tests, it told rightly whether a magnet has a net moment or is an antiferromagnet in 25 of 44, and gave moments to 32 of 38 that have no magnetic order. Its competing phases and elements may have used any of our builds. Put on one zero, their energies agreed within 0.13 meV per atom in nine of ten, but about one magnetic run in fifty ended in another state."}, "notes": ["The moments are spins alone, and a site's is that within a sphere whose radius is about 0.4 of its atom's shortest bond. That holds only a third to three quarters of a 4d or 5d ion's spin.", "A label such as Cl1 counts that element's sites, in the structure's order.", "The values with spin–orbit coupling rest on a further run, with no atom moved and the spins started along c. All the others leave it out.", "The polarisation is averaged over about 0.1 eV.", "Without a U, r²SCAN+rVV10 can turn an insulating oxide or halide with moments into a metal.", "The magnetic orders were compared without spin–orbit coupling, which is strong on Os, and can change which is lowest.", "r²SCAN+rVV10 can give a metal moments that are too large, or that the real one lacks, and can choose the wrong order."], "caution": "Some of these results are doubtful; see the notes after them.", "values": {"magnetic_order": "ferromagnetic", "kind_of_order_is_decided_in_this_method": true, "net_moment_μB_per_formula_unit": 2.0, "magnetisation_T": 0.17, "site_moments_μB": {"Os": 0.91, "Cl1": 0.04, "F": 0.12}, "spin_polarisation_at_fermi_level_percent": 100, "whole_band_gap_of_the_insulating_spin_eV": 0.86, "with_spin_orbit": {"sizes_of_spin_moments_μB": {"Os": 0.85}, "net_spin_moment_μB_per_formula_unit": 1.9}, "without_it_on_the_same_k_points": {"sizes_of_spin_moments_μB": {"Os": 0.91}, "net_spin_moment_μB_per_formula_unit": 2.0}, "list_of_orders": [{"order": "parallel spins", "energy_meV_per_magnetic_atom": 0}, {"order": "spins opposed in half of the Os–Os pairs at 5.08 Å, half at 5.80 Å and none at 6.01 Å", "energy_meV_per_magnetic_atom": 13.7}, {"order": "spins opposed in all of the Os–Os pairs at 5.08 Å, all at 5.80 Å and none at 6.01 Å", "energy_meV_per_magnetic_atom": 32}, {"order": "spins opposed in none of the Os–Os pairs at 5.08 Å, all at 5.80 Å and half at 6.01 Å", "energy_meV_per_magnetic_atom": 36}]}, "structure": {"cell": {"a": 5.081, "b": 6.013, "c": 5.795, "alpha": 116.51, "beta": 113.32, "gamma": 92.14}, "sites": [["Os", "1a", 0, 0, 0], ["Cl", "2i", 0.1559, 0.6344, 0.8728], ["Cl", "2i", 0.4338, 0.2099, 0.4155], ["F", "2i", 0.1649, 0.0963, 0.8104]], "relaxed_in": "r²SCAN+rVV10", "starting_structure": "a calculated one from the Alexandria database"}, "ground_state": {"method": "r²SCAN+rVV10", "program": "dft", "energy_above_hull_meV_per_atom": 19}, "notes_on_the_results": {"notes": ["By their coarse meshes of k-points, the list's energies can be several meV off.", "This is the lowest state found from 14 collinear starts. The list's distances and energies, per Os, are from rougher runs with fewer k-points, on the structure relaxed from parallel spins. With the two compared states relaxed and with the full k-points, the best other state of short period (spins opposed in all of the pairs at 5.08 Å, all at 5.80 Å and none at 6.01 Å) lies 30 meV per Os higher. An order that turns over less often, as with two layers up and two down, or unevenly, as with one spin in four, lies closer to parallel spins, at +11.9 meV per Os with the full k-points, but isn't counted as the best other state. The list leaves out further states, from +53 up.", "It is a half-metal, with its gap in the minority spin. The crystal's molecules are separate and have unpaired electrons, so the run could miss a gap that needs those to stay on their own molecules, or the molecules to distort or pair up."]}}